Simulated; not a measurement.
{"formula": "Ag5F", "space_group": "Cm", "property": "plasma frequency and Fermi velocity", "method": {"name": "r²SCAN", "program": "The DFT code and BoltzTraP2 26.3.1", "known_error": "In our tests on 28 metals, its plasma frequencies missed the measured ones by 13% in the median and were mostly too high, most of all in the magnets Fe and FeSn, at 1.7 and 2.6 times the measured."}, "notes": ["BoltzTraP2 interpolated the bands from 557 irreducible k-points. The sums over the Fermi surface are at 300 K, without spin–orbit coupling. The plasma frequency is Drude's, unscreened. All electrons are taken to have one mean free path λ, which isn't calculated. Correlations that make electrons heavier are left out."], "values": {"plasma_frequency_eV": 5.67, "rms_fermi_velocity_1e5_m_per_s": 9.27, "resistivity_times_mean_free_path_1e-16_ohm_m2": 15.1, "lowest_plasma_frequency_eV": 4.42, "highest_plasma_frequency_eV": 7.21, "resistivity_times_mean_free_path_along_best_axis_1e-16_ohm_m2": 9.35, "resistivity_times_mean_free_path_along_worst_axis_1e-16_ohm_m2": 24.1}, "structure": {"cell": {"a": 14.237, "b": 2.894, "c": 4.893, "beta": 102.2}, "sites": [["Ag", "2a", 0, 0, 0], ["Ag", "2a", 0.1177, 0, 0.5809], ["Ag", "2a", 0.3203, 0, 0.8953], ["Ag", "2a", 0.4409, 0, 0.4469], ["Ag", "2a", 0.6754, 0, 0.1017], ["F", "2a", 0.803, 0, 0.4805]], "relaxed_in": "r²SCAN", "starting_structure": "a calculated one from the Alexandria database"}, "ground_state": {"method": "r²SCAN", "program": "dft", "energy_above_hull_meV_per_atom": 91, "magnetic_order": "none"}, "notes_on_the_results": {"notes": ["The plasma frequency is 7.21 eV along b, 5.00 along c and 4.42 normal to the bc plane, with a root mean square of 5.67. On their own k-mesh, these sums have 0.24 states per eV and atom at the Fermi level.", "The resistivity times λ is 9.35 × 10⁻¹⁶ Ω m² along b, 20.0 at 6° from c and 24.1 at 6° from the normal to the bc plane, with a harmonic mean of 15.1."]}, "run_times": {"this_property": ["r²SCAN single point with band energies (6 atoms, 512 k-points, bands at 213 k-points): 66 s on 4 vCPUs (Intel Xeon).", "r²SCAN single point with band energies, 2 runs (6 atoms, 512 k-points): 12 s (bands at 557 k-points) and 24 s (bands at 320 k-points) on 16 vCPUs.", "BoltzTraP2, band interpolation and Boltzmann transport, 2 runs (6 atoms, 4 bands): 7 s (213 irreducible k-points) and 8 s (557 irreducible k-points) on 4 vCPUs (AMD EPYC).", "Together these used 15 vCPU-minutes."]}}